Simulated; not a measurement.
{"material": "amorphous Si oxynitride with 76% N", "nominal_atomic_percent": {"N": 44.97, "O": 14.2, "Si": 40.83}, "how_its_cells_were_made": "The learned potential PET-MAD-S 1.6 cooled 6 melts of about 98 atoms (starting temperature 4000 to 4300 K) at 87 to 94 K/ps, with its pressure corrected to DFT's, to 45% of their starting temperature, and then to 300 K in a few ps. VASP, in r²SCAN+rVV10 without spin, then relaxed each glass's atoms and volume at 0 K. Springs kept the hot anions from pairing. So fast a quench leaves more disorder than a real glass has, and the composition may really crystallise or unmix.", "cell": "Number 4 of 6. One cell's values scatter about the glass's.", "atoms_in_the_cell": {"N": 44, "O": 14, "Si": 40}, "structure": {"method": "A learned potential's quench, last relaxed in r²SCAN+rVV10 by our DFT code.", "cubic_cell_side_angstrom": 10.375, "positions_angstrom": {"N": [[8.3, 9.41, 6.96], [8.1, 9.7, 10.07], [2.68, 5.1, 0.26], [0.21, 8.84, 8.53], [4.07, 2.96, 9.83], [1.74, 3.72, 8.56], [7.53, 7.02, 5.77], [7.96, 1.9, 6.34], [9.67, 3.86, 7.17], [3.41, 8.87, 6.58], [2.11, 6.88, 4.78], [7.04, 7.11, 0.87], [9.86, 5.7, 4.9], [7.61, 4.09, 5.04], [5.34, 5.6, 9.98], [1.79, 4.39, 5.82], [2.91, 1.53, 1.87], [0.22, 5.8, 9.42], [5.36, 8.5, 9.98], [5.2, 3.05, 2.21], [7.73, 4.25, 1.78], [0.18, 0.88, 6.64], [7.33, 6.45, 3.45], [7.54, 1.75, 3.35], [3.85, 4.89, 7.81], [9.29, 1.57, 8.94], [4.42, 4.81, 5.02], [0.26, 0.5, 0.89], [1.81, 6.64, 7.53], [10.33, 3.39, 0.27], [5.49, 0.21, 5.94], [8.12, 4.69, 9.42], [7.21, 7.26, 8.59], [6.49, 4.8, 7.42], [3.56, 9.7, 3.83], [0.53, 8.48, 5.9], [3.05, 9.41, 1.0], [10.04, 2.82, 4.69], [7.63, 2.15, 0.52], [6.57, 0.95, 8.39], [2.92, 4.6, 3.08], [1.88, 1.31, 9.65], [4.12, 6.99, 1.88], [3.9, 2.08, 4.49]], "O": [[10.16, 7.9, 3.39], [5.51, 2.93, 6.39], [1.52, 0.9, 4.08], [5.21, 7.95, 4.7], [9.37, 6.58, 7.53], [8.54, 9.76, 2.12], [1.51, 6.62, 2.03], [9.39, 0.32, 4.4], [5.11, 0.89, 0.42], [7.24, 9.32, 4.18], [5.35, 9.26, 2.04], [9.4, 6.01, 1.71], [3.42, 1.81, 7.29], [10.23, 8.26, 0.79]], "Si": [[0.1, 4.24, 5.59], [6.99, 0.3, 6.94], [7.09, 8.32, 9.95], [2.02, 0.42, 0.79], [4.5, 1.61, 6.08], [2.85, 2.35, 8.73], [0.5, 7.23, 8.45], [8.12, 5.73, 4.8], [3.02, 0.94, 3.52], [4.96, 4.59, 6.62], [0.39, 7.23, 4.74], [0.25, 1.2, 4.95], [0.05, 7.21, 1.96], [2.86, 5.79, 1.81], [7.14, 3.45, 6.58], [6.92, 2.74, 2.02], [8.34, 2.59, 4.6], [2.19, 4.96, 7.41], [7.71, 0.98, 9.58], [3.85, 8.7, 2.46], [4.27, 2.19, 1.0], [8.56, 3.65, 0.37], [5.32, 7.03, 0.62], [0.23, 1.74, 10.06], [10.13, 9.54, 7.07], [6.79, 7.79, 4.41], [8.11, 0.08, 3.45], [8.04, 7.7, 7.2], [4.25, 3.59, 3.65], [9.49, 2.06, 7.34], [4.41, 9.25, 5.34], [9.44, 9.66, 0.79], [2.75, 5.31, 4.66], [4.0, 4.65, 9.58], [9.41, 5.1, 8.39], [1.15, 4.5, 10.01], [7.79, 5.97, 1.91], [4.74, 9.71, 0.56], [6.74, 5.62, 8.94], [2.17, 7.86, 6.3]]}}, "density": {"method": "The volume that VASP's r²SCAN+rVV10 gave after the learned potential's quench.", "known_error": "It was 4% from the measured density (root mean square) in 45 oxide glasses and dense films.", "g_per_cm3": 2.92}, "thermal_conductivity": {"method": "Calculated by the harmonic theory of Allen and Feldman, in r²SCAN+rVV10 without spin, by our plane-wave PAW DFT code. That relaxed the cell's atoms again at its volume, to 0.003 eV/Å, and found its force constants by perturbation theory, at 500 eV and Γ. They were interpolated to 4×4×4 wavevectors, with the long-ranged forces of the Born charges. A mode's diffusivity sums its couplings to the others by the heat flux, and we gave that sum's delta function a Gaussian's standard deviation of 1.9 meV, which is four spacings of the lower half of the modes. The modes have Bose–Einstein statistics, and the structure is frozen at every temperature. Anharmonicity, the long free paths of sound waves, any electrons' heat and a film's interfaces are left out.", "known_error": "It usually reads low, and it failed its check on films. For about 55 bulk oxide glasses at room temperature, it gave a median 0.8 of the measured value, and 0.65 to 1.1 for eight in ten. About a quarter of those were measured as diffusivities, which we multiplied by our own heat capacities. For 19 oxide and nitride films the median was 0.8 too, but that range was 0.5 to 1.6, and it predicted the changes between one laboratory's films no better than assuming none. In–Zn and In–Ga–Zn oxides read 0.45 to 0.75, and no oxide of Hf or Zr could be checked. Other temperatures are nearly unchecked, and the cold values can be much lower still, as Si₃N₄'s was at 100 K.", "cautions": ["Some of these results are doubtful; see the notes after them."], "at_300_k_w_per_m_k": 1.26, "along_x_y_and_z_at_300_k_w_per_m_k": [1.27, 1.29, 1.22], "by_temperature_w_per_m_k": {"100 K": 0.466, "150 K": 0.75, "200 K": 0.97, "250 K": 1.14, "300 K": 1.26, "400 K": 1.43, "500 K": 1.53, "600 K": 1.6}, "notes_on_the_results": {"cautions": ["In this cell, halving or doubling the Gaussian changes the value at 100 K by 16%."]}}, "dielectric_response": {"method": "Perturbation theory in r²SCAN+rVV10 by our DFT code, on a shifted 2×2×2 mesh, with the ions' part from the harmonic modes at Γ. One soft mode can dominate that part in a cell.", "known_error": "These weren't themselves checked against measurements. In 356 oxide cells both constants were a median 2% above those of a method in VASP, whose static constant erred by about 25% against measured oxides. That one was 1.6 to 1.8 times too high for five of nine films with much La or Zr, and only 0.4 to 0.6 of the four highest measured constants, those of Nb₂O₅, SrTa₂O₆, LaLuO₃ and a bismuth borate.", "electronic_dielectric_constant": 3.67, "static_dielectric_constant": 7.24, "mean_born_charges_e": {"N": -2.33, "O": -1.97, "Si": 3.25}}, "run_times": ["r²SCAN+rVV10 relaxation, perturbation theory with a field and Allen–Feldman sums in our DFT code (98 atoms): 307 s on 16 vCPUs (AMD EPYC)."]}